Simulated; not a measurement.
{"formula": "Mg2In5Ga", "space_group": "Cmcm", "property": "orbital make-up of the electronic states", "method": {"name": "r²SCAN, with Löwdin's projections of the states", "program": "our DFT code", "known_error": "In our tests on 61 crystals, our DFT code and VASP agreed within 0.05 eV on a centre and 1 point on a share nine times in ten, but another choice of orbitals often changes a share by 10 to 60% of itself, and typically moves a centre by 0.1 eV, or by 0.3 for an early metal's d and 0.7 for a metal's p."}, "notes": ["Our DFT code projects the states on free atoms' orbitals, made orthogonal by Löwdin's method, and our own script averages over energy, so counts and shares are approximate.", "A shell's centre is the mean energy of the middle 80% of its filled states, over all its element's atoms, and its marks are the means around their 10% and 90% points. Its count includes its share of the bonds, so a formally empty shell has one too.", "Energies are from the Fermi level, and states are counted down to −17 eV. A shell may have gaps between its marks, so its centre is a mean and needn't be a level. Weight in a distant band can pull a mark far out, and the centre too.", "Densities of states are of both spins, and are converged to about 5%, except beside narrow peaks and in dips. Those at the Fermi level are averaged over about 0.1 eV, so beside a steep edge they take in its tail.", "The rest of the states lies in shells that aren't named, such as most elements' outer s, or in no orbital, as between the atoms. Most metals' empty p shells aren't projected on, so their neighbours' counts and shares take in part of that weight.", "These states are calculated without spin–orbit coupling, which would split In 5p."], "values": {"filled_shells": {"In 5s": {"electrons_per_atom": 1.3, "centre_eV": -4.84, "lower_mark_eV": -8.6, "upper_mark_eV": -1.0}, "In 5p": {"electrons_per_atom": 2.0, "centre_eV": -3.42, "lower_mark_eV": -7.8, "upper_mark_eV": -0.6}, "Ga 4s": {"electrons_per_atom": 1.4, "centre_eV": -6.18, "lower_mark_eV": -9.0, "upper_mark_eV": -1.6}, "Ga 4p": {"electrons_per_atom": 2.6, "centre_eV": -3.2, "lower_mark_eV": -6.7, "upper_mark_eV": -0.6}}, "states_at_the_fermi_level_per_eV_per_atom": 0.41, "mean_states_per_eV_per_atom_in_ranges_from_the_fermi_level": {"−1.5 to 0 eV": 0.4, "−0.3 to 0 eV": 0.41, "0 to 0.3 eV": 0.38, "0 to 1.5 eV": 0.42}, "shares_at_the_fermi_level_percent": {"In 5p": 52, "In 5s": 22, "Ga 4p": 12, "Ga 4s": 3, "the rest": 11}, "states_at_the_fermi_level_per_eV_per_atom_of_its_element": {"In 5s": 0.15, "In 5p": 0.34, "Ga 4s": 0.085, "Ga 4p": 0.39}}, "structure": {"cell": {"a": 4.357, "b": 10.494, "c": 16.617}, "sites": [["Mg", "8f", 0, 0.2545, 0.1533], ["In", "4c", 0, 0.5573, 0.25], ["In", "8f", 0, 0.0311, 0.6019], ["In", "8f", 0, 0.3504, 0.5293], ["Ga", "4c", 0, 0.84, 0.25]], "relaxed_in": "r²SCAN", "starting_structure": "a calculated one from the Alexandria database"}, "ground_state": {"method": "r²SCAN", "program": "our DFT code", "energy_above_hull_meV_per_atom": 54, "magnetic_order": "none"}, "notes_on_the_results": {"notes": ["Within 1.5 eV of the Fermi level the density of states, per eV and atom and averaged over about 0.1 eV, is highest (0.44) at +1.35 eV. Within 1.5 eV of the Fermi level it is lowest (0.36) at +0.20 eV."]}, "run_times": {"this_property": ["Our DFT code, r²SCAN single point with density of states (16 atoms, 243 k-points, 1,024-point k-mesh for the density of states): 44 s on 16 vCPUs (AMD EPYC)."]}}